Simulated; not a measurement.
{"property": "XPS core-level shifts at a defect", "host": "monoclinic HfO₂", "formula": "HfO2", "space_group": "P2_1/c", "defect": "Ca on a site of Hf next to an interstitial Cu", "symbol": "Ca_Hf–Cu_i(+1)", "charge": 1, "series": ["Core-level shifts of Ca in monoclinic HfO₂", "Core-level shifts of the host's atoms around a guest on a site of Hf next to an interstitial Cu in monoclinic HfO₂"], "method": "Every value is calculated by DFT, and not measured, in the plane-wave PAW program VASP 6.6.1. The cell has 144 sites, on a lattice from r²SCAN in our DFT code, with one mean-value k-point, a cutoff of 410 eV, a finer grid for the density than usual and the PAW files Ca_sv, Cu, Hf_sv_GW and O. The start is the lowest state of this charge in an earlier search of many sites, shapes and spins, in r²SCAN and HSE06. Its relaxation is in the meta-GGA r²SCAN, as a closed shell. That state's bonds, charges and core levels are used to choose at most three atoms, within 5.5 Å of the defect. On that structure, r²SCAN, the screened hybrid HSE06 and the GGA PBEsol give each one's binding energy as the difference of two total energies (ΔSCF), without and with a whole core hole. Its electron leaves the cell, the valence electrons relax, and the atoms and the other core electrons are held. The hole has no spin, and there is no spin–orbit coupling. Such an energy holds a constant of the PAW file, so only its shift is given, from a reference in the same supercell. Our own code aligns each cell with the perfect one by its far atoms' core levels, and takes out the potential of a charged defect's images, as Kumagai and Oba's point charges (Phys. Rev. B 89, 195205) in the crystal's calculated static permittivity. Bader charges are from critic2, with the smooth valence density summed in the whole density's basins, so they can differ from all-electron ones. The warm-ups start from neutral atoms' density, which in a charged cell draws a harmless warning from VASP's mixer (BRMIX).", "definitions": "A positive shift is to a higher binding energy. It's that between two peaks of one sample, with one Fermi level, in the limit of few defects. A defect that moves the Fermi level also moves all the peaks together, which isn't counted. A charged defect's own potential is counted, with no screening by free carriers or by a nearby defect of the other sign. The initial-state part is from the Kohn–Sham core level in the ground state, and the screening part is the rest, which is negative where the electrons screen the hole better than at the reference. The final state is the one that an SCF with a closed shell reached, and there are no satellites, widths or intensities. Few atoms lie beside a dilute defect, so a shift doesn't show that its peak could be seen. A small v is a vacancy.", "lab_check": "This method missed its lab check, whose mark was a mean miss of 25%. On 36 shifts of a host's atom with one or two known bonds changed, r²SCAN's mean miss was 0.63 eV, or 56% of the measured shifts' mean size (59% in HSE06 and 52% in PBEsol). Of the 34 that were measured at 0.3 eV or more, it gave 33 the right sign and 1 almost no shift, but it gave the smaller shift of Si–H in silicon the wrong sign. All are lines of O, C, Si, Ge or As, so no metal's line was checked, and none was measured at a lone defect in a bulk crystal. They are of the same bond at a surface, at an interface or in a film, where its strain, screening and charge differ. Our shift was too large in 13 of the 14 where our defect was charged (mostly O–H), and too small in 15 of the 22 where it was neutral. On 6 shifts between two forms of a guest, mostly in heavily doped or implanted samples, r²SCAN's mean miss was 2.55 eV (89%), with every sign right. Most of that miss is from two shifts in SiO₂ between forms of opposite charge, which it made about 2.5 times too large.", "known_error": "In our tests in r²SCAN, a cell about twice as large moved 35 shifts at 16 charged defects by a mean 0.02 eV (1.5% of their mean size) and at most 0.08, and 12 shifts at 6 neutral ones by a mean 0.04 eV (6%) and at most 0.15, at a deep defect in silicon. A cutoff of 600 eV with harder PAW files for the light elements moved 20 shifts by a mean 0.01 eV (0.7%). Like atoms' core levels in the perfect cells differ by up to 0.04 eV, and mostly by under 0.01, so a shift of under 0.1 eV means little. Searching 61 defects again, with three times the random moves, found a lower state at 7 of their 183 stable charges (4%).", "lines": [{"line": "Ca 2p", "atom": "Ca1", "which": "the defect's own Ca", "neighbours_in_r²SCAN": "7 O at 2.20 to 2.38 Å and 1 Cu at 2.56 Å", "Bader_charge_in_r²SCAN_e": 1.53, "against": "the line of Ca_Hf(-2) in the same crystal", "shift_eV": {"r²SCAN": 0.67, "HSE06": 0.74, "PBEsol": 0.6}, "agreement_between_methods": "The three methods agree on the sign. They span 0.14 eV, or 21% of their mean size.", "parts_in_r²SCAN_eV": {"initial_state": 0.8, "screening": -0.13}, "alignment_and_images_included_in_r²SCAN_eV": 0.64, "reference_sites_in_r²SCAN": [{"neighbours": "7 O at 2.20 to 2.40 Å", "Bader_charge_e": 1.56}]}, {"line": "Cu 2p", "atom": "Cu2", "which": "the defect's own Cu", "neighbours_in_r²SCAN": "4 O at 1.82 to 1.85 Å, 1 Ca at 2.56 Å and 1 Hf at 2.59 Å", "Bader_charge_in_r²SCAN_e": 1.15, "against": "the line of Cu_Hf(-3) in the same crystal", "no_value": {"r²SCAN": "With the core hole, the far atoms feel about half of the usual charge or less, by a rough test of ours. So unless a filled defect level is only polarised, the valence band may have given the defect much of an electron, leaving a hole spread over the cell, whose energy this cell can't give."}}, {"line": "O 1s", "atom": "O3", "which": "the O whose bonds the defect changes most, or one of several such, which is on or near a site of its own, 1.8 Å from the nearest part of the defect", "neighbours_in_r²SCAN": "1 Cu at 1.82 Å, 2 Hf at 2.11 to 2.19 Å and 1 Ca at 2.32 Å", "Bader_charge_in_r²SCAN_e": -1.15, "against": "the line of O on the same kind of site in the perfect crystal", "note": "With the hole the lowest empty level lies only 0.18 eV in r²SCAN and 0.14 eV in PBEsol above the highest filled one, at this k-point. So some charge may have fallen towards that hole, or another final state may lie close by, and this shift is less sure.", "shift_eV": {"r²SCAN": 0.67, "HSE06": 0.84, "PBEsol": 0.62}, "shift_from_the_mean_line_of_all_its_sites_eV": {"r²SCAN": 0.43, "HSE06": 0.58, "PBEsol": 0.38}, "agreement_between_methods": "The three methods agree on the sign. They span 0.22 eV, or 31% of their mean size.", "parts_in_r²SCAN_eV": {"initial_state": 1.19, "screening": -0.52}, "alignment_and_images_included_in_r²SCAN_eV": 0.21, "reference_sites_in_r²SCAN": [{"share": 0.5, "neighbours": "4 Hf at 2.14 to 2.25 Å", "Bader_charge_e": -1.36, "shift_from_the_mean_eV": 0.24}, {"is_this_atom's": true, "share": 0.5, "neighbours": "3 Hf at 2.04 to 2.14 Å", "Bader_charge_e": -1.3, "shift_from_the_mean_eV": -0.24}]}], "structure_in_r²SCAN": {"shape": "One Ca lies 0.33 Å from a 7-fold site of Hf, with 7 O at 2.20 to 2.38 Å and 1 Cu at 2.56 Å. One Cu lies between the sites, with 4 O at 1.82 to 1.85 Å, 1 Ca at 2.56 Å and 1 Hf at 2.59 Å. Those two atoms are 2.56 Å apart.", "largest_force_eV_per_Å": 0.02, "triplet_above_the_closed_shell_at_this_structure_and_k_point_eV": 1.27, "nearest_and_most_shifted_atoms": {"columns": "atom, x, y and z (Å from the defect's middle), Bader charge (e), and initial-state shift (eV; Ca 2p, Cu 2p, Hf 4f and O 1s) from its own site in the perfect crystal, or for one of the defect's own atoms from its reference", "rows": ["Ca1 -0.962 -0.092 0.836 +1.53 +0.80", "Cu2 0.963 0.093 -0.836 +1.15 +8.16", "O3 0.578 -1.536 -0.123 -1.15 +1.19", "O4 1.147 0.890 0.790 -1.17 +1.17", "O5 1.432 1.685 -1.633 -1.18 +1.61", "O6 0.965 -0.687 -2.509 -1.18 +1.57", "O7 -2.465 -1.363 1.809 -1.35 -0.34", "O8 -1.934 1.547 1.962 -1.33 -0.17", "O9 0.081 -0.808 2.700 -1.29 -0.23", "O10 -1.378 1.429 -0.822 -1.36 -0.17", "O11 -1.892 -1.240 -1.034 -1.35 -0.18", "Hf12 2.914 0.332 -2.524 +2.61 +0.45", "O13 3.321 -1.128 -1.009 -1.36 +0.36", "Hf14 -0.326 -2.344 -1.950 +2.66 +0.37", "Hf15 2.293 2.564 0.241 +2.66 +0.41", "O16 3.813 1.387 -0.816 -1.36 +0.36", "O17 3.764 -1.201 -3.633 -1.34 +0.48", "O18 4.323 1.494 -3.429 -1.34 +0.46"]}, "references": {"Ca_Hf(-2)": "One Ca lies on a 7-fold site of Hf, with 7 O at 2.20 to 2.40 Å.", "Cu_Hf(-3)": "One Cu lies 0.73 Å from a 7-fold site of Hf, with 4 O at 1.96 to 2.48 Å."}, "primitive_cell_Å": ["5.1136 0.0000 -0.0068", "0.0000 5.1816 0.0000", "-0.8647 0.0000 5.2237"], "supercell_matrix": [[-1, 2, -1], [1, 2, 1], [2, -1, -1]], "nearest_image_Å": 12.4}, "run_times": ["r²SCAN relaxation in VASP, with core levels and a triplet's single point, 3 runs (144 to 145 atoms): 701 to 3,014 s each on 16 vCPUs (AMD EPYC, Intel Xeon).", "r²SCAN relaxation of the perfect cell in VASP, with core levels (144 atoms): 401 s on 16 vCPUs (AMD EPYC).", "r²SCAN single point in VASP, and its Bader charges in critic2, 4 runs (144 to 145 atoms): 380 to 577 s each on 16 vCPUs (AMD EPYC, Intel Xeon).", "r²SCAN single points without a core hole and with each, in VASP, from a semilocal warm-up, 4 runs (144 to 145 atoms): 464 to 1,690 s each on 16 vCPUs (AMD EPYC).", "HSE06 single point without a core hole, in VASP, from a semilocal warm-up, 3 runs (144 to 145 atoms): 1,441 to 1,545 s each on 16 vCPUs (AMD EPYC, Intel Xeon).", "HSE06 single point with a core hole, in VASP, from a semilocal warm-up, 5 runs (144 to 145 atoms): 1,078 to 1,873 s each on 16 vCPUs (AMD EPYC, Intel Xeon).", "PBEsol single points without a core hole and with each, in VASP, from a semilocal warm-up, 3 runs (144 to 145 atoms): 318 to 1,569 s each on 16 vCPUs (AMD EPYC).", "PBEsol single point without a core hole, in VASP, from a semilocal warm-up (144 atoms): 178 s on 16 vCPUs (AMD EPYC)."]}